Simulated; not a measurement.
{"series": "The residual resistivity of amorphous Mo–O", "what_changes": "the share of O", "about": "These values are gathered from the members' own records, and the series may have further members that aren't given here. A pair of members is compared in the methods that have both. The methods disagree on it if two put it in opposite orders, each by more than any stated margin, and it's otherwise too close to tell if one is within that margin. Signs are counted likewise. A percentage is null where the mean size is within the margin. Agreement between methods doesn't show that they're right.", "quantities": [{"quantity": "the residual resistivity, in µΩ·cm", "methods_and_checks": ["The Kubo–Greenwood formula on plane-wave DFT in VASP, with our own extrapolation from an added scattering rate η to none, in three glasses of about 140 atoms that a learned potential quenched, with their atoms at rest after relaxations by a learned potential and then PBEsol. The cells' scatter leaves a value unsure by several per cent or more, in all the methods alike, so close members' order is unsure. We haven't tested the size of the glass's cell, or the speed of its quench. This method missed its lab check on glasses. r²SCAN (or PBEsol, for one with moments) was off by a factor of 1.5 on average, where our limit for passing is 1.35, against the measured resistivities of 14 amorphous alloys of transition metals with Si, Al or N. It was too low for 12 of them, and sevenfold too low for the richest in Si. It also put two of Ti with Si in the wrong order, among three pairs that differ only in composition. All were of two elements, only one had N, and none had Cu, Ru, Rh, Ir, B, C, O or two transition metals."], "members": [{"member": "20.0 at.% O", "r²SCAN": 143.0, "PBEsol": 135.0, "LDA": 134.0}, {"member": "35.0 at.% O", "r²SCAN": 223.0, "PBEsol": 208.0, "LDA": 206.0}], "agreement": {"margin": 10.0, "all methods": {"on_each_member's_sign": {"agree": 2, "disagree": 0}, "on_each_pair's_order": {"agree": 1, "disagree": 0}}, "PBEsol against r²SCAN": {"on_each_member's_sign": {"agree": 2, "disagree": 0}, "on_each_pair's_order": {"agree": 1, "disagree": 0}, "mean_difference": -11.5, "mean_absolute_difference_as_percent_of_the_mean_size": 6.3, "mean_absolute_difference_in_changes_between_members_as_percent_of_their_mean_size": 8.8}, "LDA against r²SCAN": {"on_each_member's_sign": {"agree": 2, "disagree": 0}, "on_each_pair's_order": {"agree": 1, "disagree": 0}, "mean_difference": -13.0, "mean_absolute_difference_as_percent_of_the_mean_size": 7.1, "mean_absolute_difference_in_changes_between_members_as_percent_of_their_mean_size": 10.0}}}]}